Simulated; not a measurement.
{"formula": "Sr3EuCl8", "space_group": "I4/mmm", "property": "band gap and magnetic moments under pressure", "method": {"name": "r²SCAN+rVV10, from cells of slightly less and more volume with the shape and atoms relaxed, at 0 K", "program": "dft", "known_error": "In our tests of r²SCAN on nine mostly stiff crystals without moments, the gap's dE/d ln V was on average 1.0 eV from the measured one and its dE/dP 7 meV per GPa, though a soft crystal's error per GPa can be many times that, and those tests say nothing of a magnet's slopes."}, "notes": ["The remaining notes are on the crystal's structure and ground state.", "r²SCAN can make the volume of a compound of divalent Eu 5% too small.", "r²SCAN puts europium's filled 4f states too high, so the real gap may be much wider than r²SCAN's.", "r²SCAN+rVV10 can choose the wrong magnetic order, or give one to a crystal that really has none."], "caution": "The crystal's structure or ground state is in some doubt; see the notes after the results.", "values": {"gap_slope_with_pressure_meV_per_GPa": -69.3, "gap_slope_with_log_volume_eV": 2.79, "least_direct_gap_slope_with_log_volume_eV": 2.63, "log_moment_slope_with_log_volume": 0.0, "hydrostatic_bulk_modulus_GPa": 40.2}, "structure": {"cell": {"a": 6.938, "c": 13.875}, "sites": [["Sr", "2a", 0, 0, 0], ["Sr", "4d", 0, 0.5, 0.25], ["Eu", "2b", 0, 0, 0.5], ["Cl", "16m", 0.2493, 0.2493, 0.3753]], "relaxed_in": "r²SCAN+rVV10", "starting_structure": "a calculated one, made by putting other elements into a structure from the Materials Project or the Crystallography Open Database and relaxing it with the learned potential PET-OMat"}, "ground_state": {"method": "r²SCAN+rVV10", "program": "dft", "energy_above_hull_meV_per_atom": 13, "band_gap_eV": 1.62, "magnetic_order": "ferromagnetic", "kind_of_order_is_decided_in_this_method": false}, "notes_on_the_results": {"notes": ["With 2% less and more volume (steps of 0.02 in ln V), and the shape and atoms relaxed, in the same magnetic order, the pressure changes by +0.84 and −0.77 GPa, which is a bulk modulus of 40.2 GPa. Each 1% of volume changes a by 0.33% and c by 0.33%.", "The r²SCAN+rVV10 gap changes by −56 meV when squeezed and by +55 meV when stretched, so dE/d ln V is 2.79 eV and dE/dP is −69.3 meV per GPa.", "The least direct gap changes by −56 meV when squeezed and by +49 meV when stretched, so its dE/d ln V is 2.63 eV and its dE/dP is −65.4 meV per GPa.", "The integral of the spin density's size, which is 0.59 μB per atom, changes by −0.01% when squeezed and by +0.01% when stretched, so d ln m/d ln V is 0.00. The net moment doesn't change.", "The remaining notes are on the crystal's structure and ground state.", "The magnetic order is undecided, since the lowest states are too close to rank with confidence.", "The gap depends on the order: in r²SCAN+rVV10 and on the same k-points, another state, with opposed spins and no net moment, has a gap that is 0.08 eV wider."]}, "run_times": {"this_property": ["r²SCAN+rVV10 relaxation in a fixed cell, 5 runs (12 atoms, 147 k-points, spin-polarised, 1 step): 10 to 20 s each on 16 vCPUs (Intel Xeon), summing to 72 s.", "r²SCAN+rVV10 single point with band energies, 3 runs (12 atoms, 147 k-points, bands at 31 k-points, spin-polarised): 7 to 29 s each on 16 vCPUs, summing to 49 s.", "Together these used 32 vCPU-minutes."]}}